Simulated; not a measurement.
{"property": "core-level binding energies and their shifts (XPS)", "surface": "amorphous HfO₂ with 6.7 OH per nm²", "species": "CH2F2 (difluoromethane), adsorbed whole. 1 of its F is bonded to 1 Hf of the surface.", "structure_from": "r²SCAN+rVV10 in our DFT code relaxed it, after a search with a learned potential. It's the lowest structure found in which the adsorbate stays whole, and its reactions, which may lead lower, weren't searched for. In that functional it lies at -0.68 eV from the clean slab and the free adsorbate.", "series": ["Core levels after adsorption of the fluoromethanes on amorphous HfO₂ with 6.7 OH per nm², changing the number of F", "Core levels after adsorption of compounds of C on amorphous HfO₂ with 6.7 OH per nm², changing the ligands", "Core levels after adsorption of CH2F2 on hydroxylated amorphous oxides, changing the oxide"], "slab": "The slab was cut from a glass that the learned potential PET-MAD-S 1.6 quenched from the melt, and that r²SCAN+rVV10 relaxed to zero stress. Its lower part is held, and carries three split water molecules. That potential placed the water, and annealed the slab, and r²SCAN+rVV10 then chose among several forms. Here its cell has 63 O, 28 Hf, 16 H, C and 2 F in all, on 1.19 nm², which makes 0.84 of the added species per nm². This is one patch of 1.2 nm² of one glass, whose sites differ from each other and from other patches'.", "definition": "A binding energy is the energy that takes one electron out of that atom's core shell, with the other electrons relaxed and the nuclei held, as in the main line of an X-ray photoelectron spectrum (XPS). It counts from the clean face's vacuum level, with the substrate's own lines held where they are on the clean face, as spectra are aligned in practice. A measured spectrum counts from the sample's Fermi level, and so lies several eV lower, so it's the distances between the lines here, the substrate's included, that compare with one. A shift is this line less the other, so that a positive one is a higher binding energy. Its initial-state part is the change in the depth of the shell's Kohn–Sham level without a hole, and its final-state part is the rest, which is negative where the hole is better screened. Satellites, multiplets and vibrations are left out.", "method": "Plane-wave PAW DFT in VASP 6.6.1, in r²SCAN, HSE06 and PBEsol, all on that one structure, with a cutoff of 450 eV, real-space projectors, Gaussian smearing of 0.05 eV, the Γ point, and the Coulomb kernel cut off across the vacuum. The PAW files are O, Hf_sv_GW, H, C and F. Each energy is the difference of two self-consistent total energies, with and without the hole (ΔSCF). The hole is spherical and has no spin, and the rest of the core is frozen. The runs have no spin. The electron leaves the slab. Our own classical correction turns the thin slab, with a hole in every cell, into a thick solid with one hole. It treats the hole as a charge in a layered dielectric (after Komsa and Pasquarello, Phys. Rev. Lett. 110, 095505, 2013), whose permittivity is the slab's own answer to a field in r²SCAN. With a hole the bands' fillings are held, with few or no empty bands, so VASP's warnings of too few bands and of their order are expected. The energy is minimised until a step gains under 3 meV, or for at most 16 steps (twice, if those still gain over 30), in PBEsol from the ground state's orbitals, and then in each other functional from the last one's. That aims at the state which grows out of the ground state, though where the hole pulls an empty level down, electrons can drift into it. Charges are Bader's, from critic2, and count the hole's own. They're only a rough guide to a shift, since a hole makes its atom's basin swell, and the border between two atoms of one element moves easily. So a species' gain of Bader electrons overstates what the hole draws from the slab, most of all where its atom is bonded to the surface. A bond here is a distance within about 0.4 Å of the sum of two covalent radii.", "scale": "The calculation gives only differences, so each functional is made to match one measured line of each element, which no shift depends on: F 1s at 694.31 eV in HF gas (as given by Beach, 1985); C 1s at 290.84 eV in CH4 gas (as given by Wang and Chong, 2025); Hf 4f7/2 at 14.2 eV from the Fermi level in hafnium (as given by the X-Ray Data Booklet), with HSE06 made to match r²SCAN on HfCl4 gas instead; O 1s at 539.9 eV in H2O gas (as given by Ozaki et al., 2016). ", "known_errors": "Our lab check was on OH, water and small molecules on oxides, half of them on TiO₂. r²SCAN missed 14 measured shifts between two lines of one element in one sample by 0.30 eV on average, or 11% of their mean size (HSE06 by 0.31 eV and PBEsol by 0.29 eV), and by 1.1 at most, and had the right sign in 14 of the 14 of 0.2 eV or more. It missed 4 distances between lines of unlike elements by 0.34 eV on average, or 0.16% (HSE06 by 0.26 eV and PBEsol by 0.53 eV), and by 0.5 at most. That met our own marks. It had no case like this one, with such a species on this sort of substrate, so these values' errors may be larger. A transition metal's own line in a compound is less sure: r²SCAN missed 6 measured shifts of Ti, Cr, Fe and Co between gases by 0.45 eV on average, or 18% (HSE06 by 0.30 eV). The scale of Hf is set in a metallic crystal, and carries over to other materials less well. On such scales r²SCAN's binding energies of gases were off from measurements by -0.1 to +0.1 eV for Sn, -1.2 to -0.3 eV for Ti, -1.1 to -0.3 eV for Cr, +0.3 to +0.4 eV for Fe and +0.2 to +0.9 eV for Co (at most 0.3%), and no other element was tested. A distance between such a line and another element's has that error too, and shifts between like compounds should be surer. On the molecules by which we chose the PAW files, r²SCAN's shifts differed on average from those of all-electron PySCF, whose whole core relaxes, by 0.03 eV for F (3%; 8 molecules; 0.01 eV in the final-state part alone), 0.05 eV for C (1%; 10 molecules; 0.03 eV in the final-state part alone), 0.04 eV for Hf (2%; 3 molecules; 0.25 eV in the final-state part alone) and 0.03 eV for O (2%; 8 molecules; 0.05 eV in the final-state part alone). In tests on a few insulators and semiconductors, a line moved by 0.03 eV on average and 0.16 at most with the holes twice as far apart, at the same coverage (21 holes, in PBEsol); by 0.03 eV on average and 0.10 at most with a thicker slab (9 holes, in PBEsol); by 0.01 eV on average and 0.08 at most with a finer k-mesh (15 holes, in PBEsol); by 0.03 eV on average and 0.13 at most with a cutoff of 600 eV and exact projectors (9 holes, in r²SCAN). Between our thin slabs of one compound, the distance of the substrate's own lines from each other varies by up to about 0.4 eV (0.7 in SrTiO₃). No shift of a surface species from a free molecule was checked against measurements, and such a one also has the error of the face's vacuum level. The lines are for this coverage, and include the field of the species in the other cells. In three PBEsol tests outside metals, a quarter of the coverage moved a line by 0.14 to 0.37 eV, or 14 to 27% of the species' change to the vacuum level. A line also depends on its structure: bonds 0.02 Å shorter moved one molecule's Hf 4f by 0.22 eV.", "substrate": {"about": "Its own lines are of a hole on one atom near the clean slab's middle, which is only 6 Å under its outermost atoms, moved by their initial-state shifts to the mean of that element's atoms there.", "binding_energy_eV": {"Hf 4f7/2": {"r²SCAN": 20.53, "HSE06": 20.5, "PBEsol": 20.19}, "O 1s": {"r²SCAN": 534.35, "HSE06": 534.35, "PBEsol": 534.51}}, "standard_deviation_of_those_atoms'_levels_in_r²SCAN_eV": {"Hf": 0.2, "O": 0.3}, "electronic_permittivity_in_the_slab's_middle_in_r²SCAN": 4.3, "change_of_the_vacuum_level_from_the_clean_face's_in_r²SCAN_eV": -0.21}, "lines": [{"line": "F 1s", "atom": "F1", "which_is": "F in CH2F2, bonded to C, and to Hf of the surface", "atoms_like_it_with_itself": 1, "bond_lengths_ang": {"C": [1.39], "surface Hf": [2.56]}, "height_over_the_clean_face's_outermost_heavy_atom_ang": -1.3, "binding_energy_eV": {"r²SCAN": 692.7, "HSE06": 692.68, "PBEsol": 692.59}, "shifts": [{"from": "free CH2F2's F bonded to C", "eV": {"r²SCAN": -1.02, "HSE06": -1.02, "PBEsol": -1.17}, "initial-state_part_in_r²SCAN_eV": 0.76, "final-state_part_in_r²SCAN_eV": -1.78}], "in_r²SCAN": {"bader_charge_without_and_with_the_hole_e": [-0.68, 0.05], "species'_gain_of_bader_electrons_with_the_hole": 0.1, "correction_for_the_hole's_images_already_included_eV": 2.62}}, {"line": "C 1s", "atom": "C2", "which_is": "C in CH2F2, bonded to 2 H and 2 F", "atoms_like_it_with_itself": 1, "bond_lengths_ang": {"H": [1.09, 1.09], "F": [1.36, 1.39]}, "height_over_the_clean_face's_outermost_heavy_atom_ang": -1.1, "doubt": "Its energy was slow to settle, probably as electrons drifted into a level that the hole pulls down. So every functional's value may include some or all of that transfer, and a measured line may be split, or lie higher. ", "binding_energy_eV": {"r²SCAN": 294.92, "HSE06": 295.07, "PBEsol": 294.63}, "shifts": [{"from": "free CH2F2's C bonded to 2 H and 2 F", "eV": {"r²SCAN": -1.43, "HSE06": -1.37, "PBEsol": -1.58}, "initial-state_part_in_r²SCAN_eV": 0.21, "final-state_part_in_r²SCAN_eV": -1.64}], "in_r²SCAN": {"bader_charge_without_and_with_the_hole_e": [1.08, 0.18], "species'_gain_of_bader_electrons_with_the_hole": 0.14, "correction_for_the_hole's_images_already_included_eV": 2.64}}, {"line": "F 1s", "atom": "F3", "which_is": "F in CH2F2, bonded to C", "atoms_like_it_with_itself": 1, "bond_lengths_ang": {"C": [1.36]}, "height_over_the_clean_face's_outermost_heavy_atom_ang": -1.4, "binding_energy_eV": {"r²SCAN": 692.62, "HSE06": 692.62, "PBEsol": 692.53}, "shifts": [{"from": "free CH2F2's F bonded to C", "eV": {"r²SCAN": -1.09, "HSE06": -1.08, "PBEsol": -1.24}, "initial-state_part_in_r²SCAN_eV": 0.57, "final-state_part_in_r²SCAN_eV": -1.66}], "in_r²SCAN": {"bader_charge_without_and_with_the_hole_e": [-0.68, 0.05], "species'_gain_of_bader_electrons_with_the_hole": 0.09, "correction_for_the_hole's_images_already_included_eV": 2.62}}, {"line": "Hf 4f7/2", "atom": "Hf4", "which_is": "surface Hf bonded to 6 O, and to F of the species", "atoms_like_it_with_itself": 1, "bond_lengths_ang": {"O": [1.97, 2.06, 2.07, 2.1, 2.21, 2.25], "species F": [2.56]}, "height_over_the_clean_face's_outermost_heavy_atom_ang": -3.3, "binding_energy_eV": {"r²SCAN": 20.87, "HSE06": 20.86, "PBEsol": 20.51}, "shifts": [{"from": "the substrate's own line", "eV": {"r²SCAN": 0.34, "HSE06": 0.37, "PBEsol": 0.32}, "initial-state_part_in_r²SCAN_eV": 0.22, "final-state_part_in_r²SCAN_eV": 0.12}], "in_r²SCAN": {"bader_charge_without_and_with_the_hole_e": [2.62, 2.77], "correction_for_the_hole's_images_already_included_eV": 2.34}}], "agreement_of_the_functionals": {"shifts_whose_sign_they_agree_on": 4, "shifts_whose_sign_they_disagree_on": 0, "their_mean_span": "0.14 eV, or 14% of the shifts' mean size"}, "clean_face's_top_atoms'_binding_energies_in_r²SCAN_eV": ["Hf bonded to 6 O, 3.3 Å deep: 20.79", "Hf bonded to 7 O, 3.3 Å deep: 20.74"], "structure": {"about": "In Å, with z along the outward normal. The atoms with lines are numbered, and the rest of the species and the slab's nearest atoms follow.", "cell_ang": [[11.045, 0.0, 0.0], [-0.301, 10.819, 0.0], [0.0, 0.0, 23.0]], "atoms": ["F1 0.00 0.00 0.00", "C2 -0.14 1.36 0.20", "F3 1.06 1.93 -0.11", "Hf4 -0.76 -1.41 -2.00", "H -0.33 1.51 1.27", "H -0.91 1.74 -0.47", "O -1.70 -1.91 -3.66", "O 0.17 0.17 -2.94", "O 1.25 -1.86 -1.80", "O -2.22 -1.73 -0.52", "O -2.11 0.34 -2.06", "O -0.44 -3.61 -2.33", "O -0.41 3.14 -2.39", "H -2.33 -2.67 -0.27", "O -2.76 3.70 -1.31", "O 3.14 3.49 -1.38", "O -3.63 1.24 0.44", "Hf 1.55 3.59 -2.59", "H -2.85 3.27 -2.24", "H 4.04 2.58 0.44", "O 2.29 1.60 -2.96", "Hf -1.19 1.57 -3.59", "Hf 2.10 -0.50 -3.20", "Hf -1.00 -3.66 -4.42", "Hf -3.76 -0.24 -1.11", "H -3.70 1.17 1.39", "H -3.04 3.59 1.78", "Hf 1.77 -3.79 -2.43", "O 1.28 -1.39 -4.93", "O -4.27 -1.39 -2.66"]}, "run_times": ["the ground state of a slab in VASP, in PBEsol and then r²SCAN and then HSE06, with its answer to a field (110 atoms): 1,609 s on 16 vCPUs (Intel Xeon).", "a core hole of a slab in VASP, in PBEsol and then r²SCAN and then HSE06, 4 runs (110 atoms): 1,220 to 1,419 s each on 16 vCPUs (Intel Xeon)."]}